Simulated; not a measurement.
{"material": "amorphous SiO₂/largely crystalline HfO₂ with an oxide layer of 50% La and 50% Lu, at 3.6×10¹⁴ cations/cm²", "family": "thinner and thicker dipole layers between amorphous silica and largely crystalline hafnia", "design": {"dopant": "Lu", "codopant": "La", "share": 50, "cations": 4}, "added_cations_1e14_per_cm2": {"La": 1.81, "Lu": 1.81}, "method": "Learned potentials made this structure. NEP89 quenched the two films, and PET-MAD relaxed them, and then, with every mass set to 25 u, melted the middle of the stack at 5000 K, held it at 3200 K for 4.5 ps, cooled it to 1400 K in 9 ps and then to 100 K, and relaxed it. r²SCAN at 500 eV (PAW, Γ point, dipole correction) then relaxed it for up to 12 steps, towards 0.12 eV/Å. Atoms tagged 0 stayed where the potentials put them, and those tagged 2 moved as one body. The undoped stacks' and crystalline oxides' values were calculated beforehand in the DFT code, with the same PAW files. A threshold shift is the vacuum step of a blank, which is the same stack with a layer of HfO₂, less this stack's. The blank's layer has as many cations as this one. What HSE06 adds to the blank is taken from a blank with eight. No cell was tested for whether bonds still join the silica to the hafnia.", "check_against_measurements": "At this dose the method failed its check. With La, Al and Y, mean shifts from the blank were 0.165 V off, where predicting no shift gives 0.166, though the three came out in the measured order. From the stack with no layer, which wasn't the check's zero, they were 0.05 V off. The measured values were interpolated or scaled from other doses, and the other elements and quantities are unchecked at this one. Measured with La alone, in other stacks: −55 mV for each 10¹⁴/cm² (Suarez-Segovia et al., IEEE Electron Device Letters), and −0.35 V from a cap of unknown dose (Sato et al., VLSI Symposium 2008). No measured shift was compared for Lu.", "limits": "There is no silicon channel, gate metal or fixed charge, and the layer was put at the interface by hand. The potentials have no explicit long-range electrostatics. PET-MAD's energies favour large dipoles more than r²SCAN's do, so it probably exaggerates differences between layers. The slab's free faces can set its gap. The melt's height is fixed by an assumed volume for each oxide, which the added thickness mostly repeats.", "note": "This is one small glass. Its step scatters from glass to glass by 0.6 to 1.2 V, depending on the layer, so only the mean of many is a prediction. A state's shares are as the DFT code divides it among the atoms, and another division would give other shares.", "zero_of_the_shifts": "The blank only adds HfO₂ to HfO₂, which should shift nothing, yet its vacuum step lies 0.21 ± 0.05 V from that of the stack with no layer, for an unknown cause. So the zero of these shifts is unsure by about that much, and those from the blank were mostly more negative than the measured ones.", "threshold_shift_of_all_cells_V": {"mean": -0.319, "standard_error": 0.07, "cells": 128, "mean_from_the_stack_with_no_layer": -0.106}, "r2SCAN": {"vacuum_step_hafnia_less_silica_eV": -0.055, "slab_gap_eV": 2.838, "highest_filled_state_shares": {"O": 0.93, "Si": 0.0, "Hf": 0.07, "La": 0.0, "Lu": 0.0}, "lowest_empty_state_shares": {"O": 0.5, "Si": 0.5, "Hf": 0.0, "La": 0.0, "Lu": 0.0}, "threshold_shift_V": -0.609, "largest_force_left_eV_per_angstrom": 0.119, "dopants": {"La": {"effective_coordination_number": 4.81, "oxygen_bond_angstrom": 2.407, "share_of_its_oxygens_on_Si": 0.33, "share_of_its_oxygens_on_Hf": 0.78}, "Lu": {"effective_coordination_number": 4.02, "oxygen_bond_angstrom": 2.129, "share_of_its_oxygens_on_Si": 0.44, "share_of_its_oxygens_on_Hf": 0.56}}, "Si_O_Si_bridges": 42, "oxygens_on_one_Si": 11, "O_O_bonds": 0}, "structure_from_the_learned_potentials": {"cell_angstrom": [10.5, 10.5, 28.0], "elements": "O Si Si O Si Si O O O O O O O O Si Si O Si O O Si O Si O O O O O O O O O Si Si Si Si O Si O O O O O O O O O Si Si Si O O Si O Si Si Si O O Si O Si O O O O O O O O Si O O O O Hf O Hf Hf O O Hf O O Hf O O O O O O O O O Hf O O O O Hf Hf O Hf Hf Hf O O Hf O Hf O O Hf Hf Hf O Hf O Hf Hf O Hf O O O O O O O O O O O O Hf O O Hf O O Hf Hf O O La Lu O O O La O Lu O O", "tags": "0011110101001001111010101000011110000011100111111000010001011110000010012121122121112112222211121212122112222122222112121111111221211112222112121111111111", "positions_angstrom": [[3.792, 8.636, 7.697], [7.759, 6.128, 5.964], [9.318, 1.958, 9.614], [4.055, 7.94, 14.277], [0.546, 8.402, 9.09], [3.168, 8.79, 10.33], [2.529, 9.743, 5.768], [4.126, 5.225, 9.903], [0.84, 8.974, 7.572], [9.87, 7.29, 8.985], [9.82, 1.981, 8.1], [0.315, 0.647, 6.08], [2.055, 7.861, 9.568], [5.934, 2.507, 5.674], [5.158, 8.145, 8.439], [6.03, 0.238, 12.202], [8.873, 0.518, 10.066], [3.111, 1.181, 9.134], [5.291, 9.309, 12.358], [5.305, 6.587, 8.056], [0.682, 2.129, 13.357], [7.894, 6.068, 7.575], [4.891, 5.194, 11.364], [7.062, 10.428, 5.628], [7.861, 2.835, 9.806], [6.581, 5.103, 5.516], [7.075, 1.338, 7.826], [5.059, 8.904, 5.391], [7.426, 7.683, 5.555], [4.736, 8.42, 9.949], [2.984, 8.314, 11.88], [6.033, 0.705, 10.518], [7.862, 4.175, 10.782], [0.003, 4.905, 6.103], [1.467, 10.311, 6.853], [2.9, 5.617, 5.897], [6.392, 8.9, 7.696], [5.436, 4.038, 5.982], [1.433, 4.808, 10.979], [4.214, 4.152, 12.325], [0.051, 2.641, 10.413], [0.161, 3.307, 5.95], [8.515, 2.015, 5.777], [6.398, 4.768, 10.912], [1.487, 1.314, 14.474], [10.101, 1.174, 12.707], [2.671, 2.552, 9.848], [9.074, 4.349, 13.613], [6.092, 1.291, 9.077], [7.073, 1.446, 6.208], [10.377, 5.223, 7.702], [4.625, 1.343, 8.406], [3.629, 8.592, 6.062], [8.803, 5.224, 9.971], [6.535, 8.962, 6.057], [9.963, 1.967, 6.48], [4.356, 5.309, 8.321], [1.897, 2.547, 12.311], [9.2, 5.596, 5.382], [1.521, 3.243, 10.824], [3.063, 10.4, 10.137], [4.405, 8.025, 12.733], [0.173, 9.198, 10.431], [1.372, 5.433, 5.429], [4.016, 4.548, 5.31], [2.956, 5.472, 7.523], [5.168, 4.098, 7.597], [2.117, 0.875, 7.927], [0.07, 3.572, 13.859], [3.246, 7.139, 5.49], [9.157, 5.873, 8.555], [7.561, 10.43, 12.491], [4.303, 7.414, 22.69], [0.669, 6.333, 18.939], [0.806, 10.228, 22.645], [4.939, 4.522, 17.107], [4.535, 3.474, 18.982], [0.805, 3.608, 21.155], [4.306, 8.86, 21.168], [8.508, 3.787, 12.18], [6.057, 5.023, 20.673], [2.686, 10.041, 18.583], [0.984, 8.886, 19.06], [3.832, 8.434, 18.939], [4.304, 3.608, 21.157], [1.196, 6.782, 14.206], [1.089, 0.889, 18.409], [6.057, 10.273, 20.683], [0.804, 4.974, 22.63], [7.802, 10.228, 22.644], [7.807, 4.975, 22.63], [2.555, 5.022, 20.674], [7.678, 0.577, 18.68], [4.069, 4.004, 15.399], [2.45, 2.792, 18.438], [7.802, 2.17, 22.686], [9.888, 8.575, 12.996], [7.802, 7.415, 22.688], [4.014, 1.069, 18.631], [6.054, 6.27, 22.26], [9.382, 10.12, 11.824], [4.303, 2.168, 22.688], [0.805, 8.862, 21.17], [0.847, 0.738, 16.327], [6.846, 7.412, 16.977], [2.555, 2.493, 20.873], [9.555, 7.747, 20.878], [7.805, 8.861, 21.169], [9.553, 10.274, 20.688], [6.021, 1.716, 18.748], [6.054, 7.747, 20.877], [2.554, 10.274, 20.685], [9.554, 6.269, 22.26], [9.553, 1.026, 22.269], [2.554, 6.27, 22.26], [0.69, 3.312, 19.126], [10.193, 7.749, 17.886], [0.805, 2.17, 22.684], [9.399, 1.508, 18.9], [6.054, 1.023, 22.267], [10.363, 9.152, 16.219], [9.74, 7.634, 14.801], [2.877, 4.826, 17.835], [8.263, 7.913, 18.319], [7.833, 7.63, 15.331], [5.257, 1.364, 13.004], [5.614, 8.981, 16.727], [9.554, 2.495, 20.874], [4.309, 10.226, 22.642], [8.16, 3.912, 14.813], [4.306, 4.974, 22.63], [2.603, 10.003, 16.566], [2.209, 7.277, 16.981], [9.378, 5.915, 13.427], [3.872, 8.288, 16.207], [9.555, 5.022, 20.672], [6.053, 2.494, 20.874], [7.803, 3.609, 21.155], [2.555, 7.748, 20.878], [1.878, 2.577, 16.603], [2.536, 6.603, 18.847], [2.554, 1.025, 22.268], [7.955, 3.048, 19.027], [0.805, 7.414, 22.689], [0.782, 6.769, 12.016], [8.052, 3.602, 16.831], [9.615, 1.79, 16.922], [10.075, 6.335, 16.405], [4.768, 6.568, 16.901], [1.566, 5.183, 15.805], [6.866, 5.302, 17.184], [3.878, 2.724, 13.707], [6.133, 2.68, 17.02], [4.977, 6.65, 12.088]]}, "structure_after_r2SCAN": {"cell_angstrom": [10.5, 10.5, 28.0], "elements": "O Si Si O Si Si O O O O O O O O Si Si O Si O O Si O Si O O O O O O O O O Si Si Si Si O Si O O O O O O O O O Si Si Si O O Si O Si Si Si O O Si O Si O O O O O O O O Si O O O O Hf O Hf Hf O O Hf O O Hf O O O O O O O O O Hf O O O O Hf Hf O Hf Hf Hf O O Hf O Hf O O Hf Hf Hf O Hf O Hf Hf O Hf O O O O O O O O O O O O Hf O O Hf O O Hf Hf O O La Lu O O O La O Lu O O", "tags": "0011110101001001111010101000011110000011100111111000010001011110000010012121122121112112222211121212122112222122222112121111111221211112222112121111111111", "positions_angstrom": [[3.792, 8.636, 7.697], [7.759, 6.128, 5.964], [9.347, 1.875, 9.624], [4.186, 7.822, 14.272], [0.586, 8.377, 9.089], [3.187, 8.767, 10.342], [2.529, 9.743, 5.768], [4.161, 5.167, 9.9], [0.84, 8.974, 7.572], [9.887, 7.28, 8.993], [9.82, 1.981, 8.1], [0.315, 0.647, 6.08], [2.098, 7.826, 9.55], [5.934, 2.507, 5.674], [5.158, 8.145, 8.439], [6.086, 0.131, 12.172], [8.928, 0.422, 10.049], [3.122, 1.154, 9.131], [5.368, 9.196, 12.329], [5.305, 6.587, 8.056], [0.778, 2.0, 13.344], [7.894, 6.068, 7.575], [4.91, 5.083, 11.369], [7.062, 10.428, 5.628], [7.911, 2.76, 9.829], [6.581, 5.103, 5.516], [7.075, 1.338, 7.826], [5.059, 8.904, 5.391], [7.426, 7.683, 5.555], [4.753, 8.415, 9.946], [3.037, 8.274, 11.888], [6.051, 0.605, 10.492], [7.905, 4.102, 10.79], [0.003, 4.905, 6.103], [1.467, 10.311, 6.853], [2.9, 5.617, 5.897], [6.392, 8.9, 7.696], [5.436, 4.038, 5.982], [1.445, 4.727, 10.95], [4.202, 4.041, 12.315], [0.097, 2.534, 10.409], [0.161, 3.307, 5.95], [8.515, 2.015, 5.777], [6.421, 4.633, 10.959], [1.662, 1.187, 14.403], [10.153, 1.064, 12.745], [2.709, 2.536, 9.821], [9.207, 4.237, 13.591], [6.092, 1.236, 9.072], [7.073, 1.446, 6.208], [10.377, 5.223, 7.702], [4.625, 1.343, 8.406], [3.629, 8.592, 6.062], [8.774, 5.193, 9.945], [6.535, 8.962, 6.057], [9.963, 1.967, 6.48], [4.356, 5.309, 8.321], [1.945, 2.427, 12.256], [9.2, 5.596, 5.382], [1.549, 3.166, 10.81], [3.066, 10.375, 10.137], [4.463, 7.932, 12.722], [0.257, 9.166, 10.441], [1.372, 5.433, 5.429], [4.016, 4.548, 5.31], [2.956, 5.472, 7.523], [5.168, 4.098, 7.597], [2.117, 0.875, 7.927], [0.193, 3.446, 13.861], [3.246, 7.139, 5.49], [9.157, 5.873, 8.555], [7.616, 10.344, 12.461], [4.546, 7.15, 22.649], [0.884, 6.047, 18.877], [1.048, 9.964, 22.604], [5.155, 4.299, 17.068], [4.78, 3.237, 18.942], [1.048, 3.344, 21.114], [4.548, 8.596, 21.127], [8.632, 3.713, 12.146], [6.3, 4.759, 20.633], [2.899, 9.817, 18.558], [1.229, 8.602, 19.03], [4.041, 8.194, 18.865], [4.547, 3.343, 21.116], [1.36, 6.673, 14.137], [1.283, 0.618, 18.367], [6.299, 10.009, 20.643], [1.047, 4.709, 22.589], [8.045, 9.963, 22.604], [8.05, 4.71, 22.589], [2.798, 4.758, 20.633], [7.928, 0.36, 18.623], [4.253, 3.857, 15.351], [2.71, 2.556, 18.409], [8.045, 1.906, 22.645], [9.96, 8.479, 12.987], [8.045, 7.15, 22.648], [4.248, 0.829, 18.616], [6.296, 6.005, 22.219], [9.44, 10.026, 11.838], [4.545, 1.904, 22.647], [1.048, 8.597, 21.13], [1.08, 0.521, 16.289], [7.053, 7.181, 16.983], [2.798, 2.229, 20.832], [9.798, 7.483, 20.838], [8.047, 8.596, 21.128], [9.796, 10.009, 20.648], [6.264, 1.48, 18.708], [6.296, 7.482, 20.836], [2.796, 10.01, 20.645], [9.796, 6.004, 22.219], [9.796, 0.762, 22.228], [2.797, 6.005, 22.219], [0.931, 3.036, 19.081], [10.411, 7.504, 17.878], [1.047, 1.906, 22.644], [9.65, 1.289, 18.854], [6.296, 0.758, 22.226], [10.572, 8.954, 16.216], [9.917, 7.498, 14.801], [3.101, 4.585, 17.797], [8.481, 7.669, 18.331], [8.027, 7.414, 15.342], [5.304, 1.251, 12.97], [5.853, 8.769, 16.713], [9.796, 2.23, 20.834], [4.551, 9.962, 22.601], [8.269, 3.778, 14.763], [4.548, 4.709, 22.59], [2.829, 9.782, 16.532], [2.418, 7.044, 16.955], [9.528, 5.798, 13.408], [4.104, 8.09, 16.23], [9.798, 4.758, 20.632], [6.295, 2.23, 20.833], [8.046, 3.345, 21.115], [2.798, 7.484, 20.837], [2.21, 2.269, 16.57], [2.742, 6.354, 18.832], [2.797, 0.76, 22.227], [8.187, 2.818, 18.982], [1.047, 7.15, 22.648], [0.856, 6.702, 11.984], [8.268, 3.375, 16.786], [9.872, 1.606, 16.862], [10.294, 6.144, 16.351], [4.983, 6.343, 16.874], [1.812, 5.063, 15.745], [7.08, 5.077, 17.171], [3.9, 2.566, 13.71], [6.35, 2.459, 16.974], [4.994, 6.554, 12.055]]}, "run_times": ["melt and quench of 2 cells with the learned potential PET-MAD, 64 runs (154 atoms): 2,233 to 4,545 s each on 4 vCPUs (AMD EPYC, Intel Xeon).", "r²SCAN relaxation, 128 runs (154 atoms): 103 to 852 s each on 16 vCPUs (AMD EPYC, Intel Xeon).", "HSE06 single point, 4 runs (154 atoms): 422 to 694 s each on 16 vCPUs (AMD EPYC)."]}